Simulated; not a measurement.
{"formula": "CaTaIr", "space_group": "P4/nmm", "property": "electric field gradients and quadrupole couplings", "method": {"name": "r²SCAN", "program": "dft", "known_error": "These runs use's own PAW data, which differ from the ground state's."}, "notes": ["The gradients are for atoms at rest. Vzz is the tensor's principal value of largest size. A coupling is the size of eQVzz/h, for the isotope's tabulated quadrupole moment Q (Stone, IAEA, INDC(NDS)-0833, 2021).", "Spin–orbit coupling is left out, which can move the gradients at and beside Ta and Ir. In our tests it moved some heavy elements' by next to nothing, and Bi's in Bi₂Se₃ by over half."], "caution": "Some of these results are doubtful; see the notes after them.", "values": {"sites": {"Ca": {"Vzz_1e21_V_per_m2": -1.28, "asymmetry": 0.0, "isotope": "43Ca", "quadrupole_coupling_size_MHz": 1.27, "highest_NQR_line_MHz": 0.271}, "Ta": {"Vzz_1e21_V_per_m2": 17.4, "asymmetry": 0.0, "isotope": "181Ta", "quadrupole_coupling_size_MHz": 1337, "highest_NQR_line_MHz": 286}, "Ir": {"Vzz_1e21_V_per_m2": -14.8, "asymmetry": 0.0, "Vzz_axis": "along c", "isotope": "191Ir", "quadrupole_coupling_size_MHz": 292, "highest_NQR_line_MHz": 146}}}, "structure": {"origin_choice": 2, "cell": {"a": 4.476, "c": 7.026}, "sites": [["Ca", "2c", 0.25, 0.25, 0.3629], ["Ta", "2a", 0.75, 0.25, 0], ["Ir", "2c", 0.25, 0.25, 0.8233]], "relaxed_in": "r²SCAN", "starting_structure": "a calculated one from the Alexandria database"}, "ground_state": {"method": "r²SCAN", "program": "dft", "energy_above_hull_meV_per_atom": 13, "magnetic_order": "none"}, "notes_on_the_results": {"notes": ["By Löwdin's projections in the DFT code, Ir's d orbitals hold 7.97 electrons, and dxy + dx²−y² − (dxz + dyz)/2 − dz² is −0.15, with z along the axis of Vzz. These counts move charge from anions to cations, so they compare only between sites with like neighbours, and to about 0.03 electron. A positive imbalance makes Vzz more positive, but uneven p orbitals, which aren't counted, often outweigh it.", "The gradient at Ir is less sure than the known error says.", "At Ca and Ta, a coarser mesh of k-points may change the gradient by up to a quarter, or by 0.04 × 10²¹ V/m² where it is small."]}, "run_times": {"this_property": ["r²SCAN single point with electric field gradients (6 atoms, 2,592 k-points): 73 s on 4 vCPUs (Intel Xeon).", "r²SCAN single point with electric field gradients on a coarser k-mesh as a check (6 atoms, 1,372 k-points): 73 s on 4 vCPUs (Intel Xeon).", "r²SCAN single point (6 atoms, 640 k-points): 14 s on 4 vCPUs (AMD EPYC).", "Together these used 11 vCPU-minutes."]}}